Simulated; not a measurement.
{"formula": "Na2ZnGe2Se6", "space_group": "I4/mcm", "property": "orbital make-up of the electronic states", "method": {"name": "r²SCAN+rVV10, with Löwdin's projections of the states", "program": "our DFT code", "known_error": "In our tests on 61 crystals, our DFT code and VASP agreed within 0.05 eV on a centre and 1 point on a share nine times in ten, but another choice of orbitals often changes a share by 10 to 60% of itself, and typically moves a centre by 0.1 eV, or by 0.3 for an early metal's d and 0.7 for a metal's p."}, "notes": ["Our DFT code projects the states on free atoms' orbitals, made orthogonal by Löwdin's method, and our own script averages over energy, so counts and shares are approximate.", "A shell's centre is the mean energy of the middle 80% of its filled states, over all its element's atoms, and its marks are the means around their 10% and 90% points. Its count includes its share of the bonds, so a formally empty shell has one too.", "In our tests against measurement (in arXiv:1505.05245 and arXiv:2007.11150), r²SCAN put the d states of Zn and Cd 1.6 to 3.2 eV too high.", "Energies are from the valence-band top, and states are counted down to −17 eV. A shell may have gaps between its marks, so its centre is a mean and needn't be a level. Weight in a distant band can pull a mark far out, and the centre too.", "The shares of the highest filled and the lowest empty state are means over any states that are degenerate with them. Those within 0.3 eV can differ, since a flatter band nearby can outweigh that state.", "The rest of the states lies in shells that aren't named, such as most elements' outer s, or in no orbital, as between the atoms. Most metals' empty p shells aren't projected on, so their neighbours' counts and shares take in part of that weight.", "These states are calculated without spin–orbit coupling, which would split Se 4p.", "The remaining notes are on the crystal's structure and ground state.", "The gap in r²SCAN+rVV10 is typically 20 to 30% too narrow, by our tests."], "values": {"filled_shells": {"Zn 3d": {"electrons_per_atom": 10.0, "centre_eV": -6.08, "lower_mark_eV": -6.2, "upper_mark_eV": -5.8}, "Ge 4s": {"electrons_per_atom": 1.3, "centre_eV": -9.22, "lower_mark_eV": -14.2, "upper_mark_eV": -6.3}, "Ge 4p": {"electrons_per_atom": 2.3, "centre_eV": null, "lower_mark_eV": null, "upper_mark_eV": -2.1}, "Se 4p": {"electrons_per_atom": 4.7, "centre_eV": -2.0, "lower_mark_eV": -5.1, "upper_mark_eV": -0.5}}, "shares_within_0.3_eV_of_the_valence_band_top_percent": {"Se 4p": 96, "Zn 3d": 2, "the rest": 2}, "shares_within_0.3_eV_of_the_conduction_band_bottom_percent": {"Se 4p": 56, "Ge 4s": 29, "Ge 4p": 3, "the rest": 12}, "shares_of_the_highest_filled_state_percent": {"Se 4p": 97, "Zn 3d": 2, "the rest": 2}, "shares_of_the_lowest_empty_state_percent": {"Se 4p": 55, "Ge 4s": 30, "Ge 4p": 2, "the rest": 13}}, "structure": {"cell": {"a": 7.745, "c": 18.72}, "sites": [["Na", "8f", 0, 0, 0.1163], ["Zn", "4b", 0, 0.5, 0.25], ["Ge", "8g", 0, 0.5, 0.0857], ["Se", "8h", 0.164, 0.664, 0], ["Se", "16l", 0.1691, 0.6691, 0.3379]], "relaxed_in": "r²SCAN+rVV10", "starting_structure": "a measured one from the Crystallography Open Database"}, "ground_state": {"method": "r²SCAN+rVV10", "program": "our DFT code", "energy_above_hull_meV_per_atom": 8, "magnetic_order": "none"}, "notes_on_the_results": {"notes": ["Part of Ge 4p lies far down, among the s bands, which pull its lower mark down to −12.7 eV, and can pull its centre too, which comes out at −5.47 eV, so neither is given as a value."]}, "run_times": {"this_property": ["Our DFT code, r²SCAN+rVV10 single point with density of states (22 atoms, 4×4×4 k-mesh, 8×8×8 k-mesh for the density of states): 55 s on 16 vCPUs (AMD EPYC)."]}}